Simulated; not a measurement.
{"formula": "Y4Al2O9", "space_group": "P2_1/c", "property": "surface energy and band edges", "of": {"face": "(0 1 1)", "termination": "half a plane of O, with half a plane of O at 0.17 Å and Al at 0.44 Å beneath it as cut"}, "method": {"name": "r²SCAN on a slab, with HSE06 for the band edges that are marked so", "program": "dft", "known_error": "In our tests on ten faces, ionisation energies were on average 0.4 eV off in HSE06 and 0.8 in r²SCAN, and up to 1.1 and 1.7 too low (MgO), and seven faces' affinities 0.3 and 0.4 eV off on average, and up to 0.9 and 1.2; the surface energy is untested."}, "notes": ["The band edges are the crystal's own, and leave out the face's states in the gap.", "The cut isn't flat, but goes round some atoms.", "The cut breaks 7.3 Y–O (2.27 to 2.36 Å) and 3.6 Al–O (1.73 to 1.75 Å) bonds per nm², for the two new faces together.", "The slab is bare and stoichiometric. A learned potential (PET-OMat) chose its cut and starting positions, from which r²SCAN relaxed it, with its middle held. A reconstruction may have been missed.", "The remaining notes are on the crystal's structure and ground state.", "The gap in r²SCAN is typically 20 to 30% too narrow, by our tests."], "caution": "Some of these results are doubtful; see the notes after them.", "values": {"surface_energy_J_per_m2": 1.37, "ionisation_energy_eV": 6.55, "electron_affinity_eV": 1.52, "ionisation_energy_hse06_eV": 7.27, "electron_affinity_hse06_eV": 1.24, "gap_at_face_eV": 3.11, "filled_surface_states_above_valence_top_eV": 0.96, "empty_surface_states_below_conduction_bottom_eV": 0.96, "tensile_surface_stress_averaged_over_directions_N_per_m": 1.6, "outer_atoms_move_out_from_slab_middle_A": {"O": -0.14}}, "structure": {"cell": {"a": 7.373, "b": 10.47, "c": 11.136, "beta": 108.53}, "sites": [["Y", "4e", 0.0232, 0.0956, 0.3064], ["Y", "4e", 0.1624, 0.621, 0.5845], ["Y", "4e", 0.3394, 0.1272, 0.9382], ["Y", "4e", 0.476, 0.6098, 0.2146], ["Al", "4e", 0.217, 0.1798, 0.6277], ["Al", "4e", 0.3459, 0.6777, 0.886], ["O", "4e", 0.0738, 0.2349, 0.4807], ["O", "4e", 0.0777, 0.506, 0.3932], ["O", "4e", 0.2115, 0.0171, 0.653], ["O", "4e", 0.2107, 0.7366, 0.2526], ["O", "4e", 0.2309, 0.2387, 0.2687], ["O", "4e", 0.304, 0.5185, 0.8389], ["O", "4e", 0.3628, 0.731, 0.0378], ["O", "4e", 0.4334, 0.2391, 0.6163], ["O", "4e", 0.436, 0.5074, 0.608]], "relaxed_in": "r²SCAN", "starting_structure": "a measured one from the Crystallography Open Database", "slab": {"atoms": 180, "thickness_A": 22.3, "surface_cell": {"a": 7.37, "b": 15.28, "gamma": 76.6}}}, "ground_state": {"method": "r²SCAN", "program": "dft", "energy_above_hull_meV_per_atom": 20, "magnetic_order": "none"}, "notes_on_the_results": {"notes": ["Relaxing moves O atoms by up to 1.4 Å, so the values are of a face that has rearranged, and may no longer end as it was cut."]}, "run_times": {"this_property": ["The learned potential PET-OMat, first guess at the structure, which DFT may not use (60 atoms): 13 s on 4 vCPUs (AMD EPYC).", "The learned potential PET-OMat, screening and relaxations of candidate slabs, 4 runs: from 4.5 min (at most 128 atoms, 1 face) to 17 min (at most 200 atoms, 6 faces) on 16 vCPUs (AMD EPYC), summing to 41 min.", "r²SCAN relaxation in a fixed cell, 7 runs (cell with vacuum): from 25 s (60 atoms, 6 k-points, 7 steps) to 2.6 min (300 atoms, 2 k-points, 6 steps) on 16 vCPUs, summing to 12 min.", "r²SCAN relaxation in a fixed cell (60 atoms, 6 k-points, cell with vacuum, 5 steps): 4 s on one H100 GPU.", "r²SCAN single point, 10 runs (cell with vacuum): from 12 s (60 atoms, 6 k-points) to 2.7 min (180 atoms, 6 k-points) on 16 vCPUs, summing to 11 min.", "r²SCAN single point (120 atoms, 6 k-points, cell with vacuum): 4 s on one H100 GPU.", "r²SCAN single point, 2 runs (60 atoms): 34 s (18 k-points) and 89 s (6 k-points, cell with vacuum) on 4 vCPUs.", "r²SCAN single point, 2 runs (60 atoms): 58 s (24 k-points) and 59 s (14 k-points) on 4 vCPUs (Intel Xeon 6975P-C).", "r²SCAN single point with band energies, 5 runs: from 7 s (60 atoms, 12 k-points, bands at 1 k-point) to 5.8 min (300 atoms, 2 k-points, bands at 9 k-points, cell with vacuum) on 16 vCPUs, summing to 21 min.", "r²SCAN single point with band energies (60 atoms, 6 k-points, bands at 1 k-point): 31 s on 4 vCPUs (Intel Xeon).", "HSE06 single point with band energies (60 atoms, 6 k-points, bands at 1 k-point): 2.1 min on 32 vCPUs (Intel Xeon).", "HSE06 single point, 4 runs (cell with vacuum): from 87 s (60 atoms, 4 k-points) to 4.7 min (180 atoms, 2 k-points) on 16 vCPUs, summing to 10 min.", "Together these used 27 vCPU-hours and 8 s of an H100.", "These runs were for 4 cuts of its faces together."]}}